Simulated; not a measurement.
{"series": "O in place of N, in a stack of monoclinic HfO₂(010) between TiN(001) electrodes, by its depth", "what_changes": "its depth", "about": "These values are gathered from the members' own records, and the series may have further members that aren't given here. A pair of members is compared in the methods that have both. The methods disagree on it if two put it in opposite orders, each by more than any stated margin, and it's otherwise too close to tell if one is within that margin. Signs are counted likewise. A percentage is null where the mean size is within the margin. Agreement between methods doesn't show that they're right.", "quantities": [{"quantity": "the formation energy at the electrode's Fermi level, with atoms from their elements, in eV", "methods_and_checks": ["Plane-wave PAW DFT, with waves that fade out about a cutoff of 510 eV and end at 561, a shifted 2×2×1 k-mesh and 0.2 eV of Gaussian smearing, extrapolated to none. The meta-GGA r²SCAN relaxed all the atoms, and so did the screened hybrid HSE06 for a defect that was put over 3.5 Å into the oxide. The other values, with the meta-GGA LAK's and the GGA PBEsol's, are single points on r²SCAN's structures. Each functional's last run had a search for lower electronic states, and a free spin unless a note says otherwise. A hybrid gives the oxide the widest gap of these, and is the least suited to the metal. Against 10 measured barriers for electrons, in stacks with stoichiometric interfaces, HSE06 was 1.34 eV off on average (42% of their size), mostly too low. That failed our check, as it did no better between like cases than predicting no change. Against 8 measured barriers for electrons, in stacks with oxidised interfaces, HSE06 was 0.80 eV off on average (25% of their size), mostly too low. That failed our check, as it did no better between like cases than predicting no change. A defect's shift of the barrier had the measured sign in 9 of 9 cases in HSE06, as a median over sites, though 7 of those medians were under 0.1 eV. No formation energy or size of a shift was checked. The cell is neutral, so any charge on the defect comes from the electrodes, whose Fermi level sets it. Every value is for this cell's 9.4 × 10¹³ defects per cm², with no correction to a lone defect. Inside the oxide that density favours smaller charges, lowers a positive defect's levels and raises a negative one's. No value has vibrations or temperature. The electrode has drawn O outwards, so that the oxide's outer layers are rebuilt and have O vacancies of their own. "], "members": [{"member": "in the electrode's outer plane at interface 1, where N109 had five Ti", "note": "The clean oxide has filled states of its own in its gap, 0.6 eV under the Fermi level in r²SCAN.", "HSE06": -2.0, "LAK": -2.14, "r²SCAN": -2.13, "PBEsol": -2.08}, {"member": "4.2 Å inside the electrode from interface 2, where N60 had six Ti", "note": "The clean oxide has filled states of its own in its gap, 0.6 eV under the Fermi level in r²SCAN.", "HSE06": -1.59, "LAK": -1.77, "r²SCAN": -1.75, "PBEsol": -1.66}], "agreement": {"margin": 0.05, "all methods": {"on_each_member's_sign": {"agree": 2, "disagree": 0}, "on_each_pair's_order": {"agree": 1, "disagree": 0}}, "LAK against HSE06": {"on_each_member's_sign": {"agree": 2, "disagree": 0}, "on_each_pair's_order": {"agree": 1, "disagree": 0}, "mean_difference": -0.16, "mean_absolute_difference_as_percent_of_the_mean_size": 8.9, "mean_absolute_difference_in_changes_between_members_as_percent_of_their_mean_size": 9.8}, "r²SCAN against HSE06": {"on_each_member's_sign": {"agree": 2, "disagree": 0}, "on_each_pair's_order": {"agree": 1, "disagree": 0}, "mean_difference": -0.145, "mean_absolute_difference_as_percent_of_the_mean_size": 8.1, "mean_absolute_difference_in_changes_between_members_as_percent_of_their_mean_size": 7.3}, "PBEsol against HSE06": {"on_each_member's_sign": {"agree": 2, "disagree": 0}, "on_each_pair's_order": {"agree": 1, "disagree": 0}, "mean_difference": -0.075, "mean_absolute_difference_as_percent_of_the_mean_size": 4.2, "mean_absolute_difference_in_changes_between_members_as_percent_of_their_mean_size": 2.4}}}, {"quantity": "the shift of the electron barrier at the nearer interface, in eV", "methods_and_checks": ["Plane-wave PAW DFT, with waves that fade out about a cutoff of 510 eV and end at 561, a shifted 2×2×1 k-mesh and 0.2 eV of Gaussian smearing, extrapolated to none. The meta-GGA r²SCAN relaxed all the atoms, and so did the screened hybrid HSE06 for a defect that was put over 3.5 Å into the oxide. The other values, with the meta-GGA LAK's and the GGA PBEsol's, are single points on r²SCAN's structures. Each functional's last run had a search for lower electronic states, and a free spin unless a note says otherwise. A hybrid gives the oxide the widest gap of these, and is the least suited to the metal. Against 10 measured barriers for electrons, in stacks with stoichiometric interfaces, HSE06 was 1.34 eV off on average (42% of their size), mostly too low. That failed our check, as it did no better between like cases than predicting no change. Against 8 measured barriers for electrons, in stacks with oxidised interfaces, HSE06 was 0.80 eV off on average (25% of their size), mostly too low. That failed our check, as it did no better between like cases than predicting no change. A defect's shift of the barrier had the measured sign in 9 of 9 cases in HSE06, as a median over sites, though 7 of those medians were under 0.1 eV. No formation energy or size of a shift was checked. The cell is neutral, so any charge on the defect comes from the electrodes, whose Fermi level sets it. Every value is for this cell's 9.4 × 10¹³ defects per cm², with no correction to a lone defect. Inside the oxide that density favours smaller charges, lowers a positive defect's levels and raises a negative one's. No value has vibrations or temperature. The electrode has drawn O outwards, so that the oxide's outer layers are rebuilt and have O vacancies of their own. "], "members": [{"member": "in the electrode's outer plane at interface 1, where N109 had five Ti", "note": "The clean oxide has filled states of its own in its gap, 0.6 eV under the Fermi level in r²SCAN.", "HSE06": -0.07, "LAK": -0.06, "r²SCAN": -0.06, "PBEsol": -0.06}, {"member": "4.2 Å inside the electrode from interface 2, where N60 had six Ti", "note": "The clean oxide has filled states of its own in its gap, 0.6 eV under the Fermi level in r²SCAN.", "HSE06": 0.01, "LAK": 0.01, "r²SCAN": 0.01, "PBEsol": 0.0}], "agreement": {"margin": 0.02, "all methods": {"on_each_member's_sign": {"agree": 1, "disagree": 0, "too_close_to_tell": 1}, "on_each_pair's_order": {"agree": 1, "disagree": 0}}, "LAK against HSE06": {"on_each_member's_sign": {"agree": 1, "disagree": 0, "too_close_to_tell": 1}, "on_each_pair's_order": {"agree": 1, "disagree": 0}, "mean_difference": 0.005, "mean_absolute_difference_as_percent_of_the_mean_size": 12.5, "mean_absolute_difference_in_changes_between_members_as_percent_of_their_mean_size": 12.5}, "r²SCAN against HSE06": {"on_each_member's_sign": {"agree": 1, "disagree": 0, "too_close_to_tell": 1}, "on_each_pair's_order": {"agree": 1, "disagree": 0}, "mean_difference": 0.005, "mean_absolute_difference_as_percent_of_the_mean_size": 12.5, "mean_absolute_difference_in_changes_between_members_as_percent_of_their_mean_size": 12.5}, "PBEsol against HSE06": {"on_each_member's_sign": {"agree": 1, "disagree": 0, "too_close_to_tell": 1}, "on_each_pair's_order": {"agree": 1, "disagree": 0}, "mean_difference": 0.0, "mean_absolute_difference_as_percent_of_the_mean_size": 25.0, "mean_absolute_difference_in_changes_between_members_as_percent_of_their_mean_size": 25.0}}}]}